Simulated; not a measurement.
{"formula": "Ca2Bi2O2S3", "space_group": "C2/m", "property": "surface energy and band edges", "of": {"face": "(1 0 -1)", "termination": "Ca, with O at 1.02 Å beneath it as cut"}, "method": {"name": "r²SCAN on a slab, with HSE06 for the band edges that are marked so", "program": "dft", "known_error": "In our tests on ten faces, ionisation energies were on average 0.4 eV off in HSE06 and 0.8 in r²SCAN, and up to 1.1 and 1.7 too low (MgO), and seven faces' affinities 0.3 and 0.4 eV off on average, and up to 0.9 and 1.2; the surface energy is untested."}, "notes": ["The cut isn't flat, but goes round some atoms.", "The slab is bare and stoichiometric. A learned potential (PET-OMat) chose its cut and starting positions, from which r²SCAN relaxed it, with its middle held. A reconstruction may have been missed.", "The remaining notes are on the crystal's structure and ground state.", "Without spin–orbit coupling, the gap in r²SCAN of a compound of Pb, Bi or Po can be far wider than the real one, as it is in PbTe and Bi₂Te₃.", "With spin–orbit coupling a gap in r²SCAN is usually too narrow, so it needn't be nearer the real one than the gap without."], "caution": "Some of these results are doubtful; see the notes after them.", "values": {"surface_energy_J_per_m2": 0.45, "ionisation_energy_eV": 4.43, "electron_affinity_eV": 2.41, "ionisation_energy_hse06_eV": 4.66, "electron_affinity_hse06_eV": 2.33, "gap_at_face_eV": 2.02, "tensile_surface_stress_averaged_over_directions_N_per_m": -0.3, "outer_atoms_move_out_from_slab_middle_A": {"Ca": -1.12}}, "structure": {"cell": {"a": 12.805, "b": 3.916, "c": 9.927, "beta": 127.9}, "sites": [["Ca", "4i", 0.1068, 0, 0.361], ["Bi", "4i", 0.292, 0, 0.8559], ["O", "4i", 0.2901, 0, 0.6406], ["S", "2a", 0, 0, 0], ["S", "4i", 0.3955, 0, 0.2637]], "relaxed_in": "r²SCAN", "starting_structure": "a calculated one, made by putting other elements into a structure from the Materials Project or the Crystallography Open Database and relaxing it with the learned potential PET-OMat", "slab": {"atoms": 45, "thickness_A": 24.3, "surface_cell": {"a": 3.92, "b": 10.31, "gamma": 90.0}}}, "ground_state": {"method": "r²SCAN", "program": "dft", "energy_above_hull_meV_per_atom": 13, "magnetic_order": "none"}, "notes_on_the_results": {"notes": ["Relaxing moves Ca atoms by up to 2.6 Å, so the values are of a face that has rearranged, and may no longer end as it was cut.", "The cut breaks 9.9 Ca–S (2.98 Å) and 5.0 Ca–O (2.28 Å) bonds per nm², besides 5.0 Bi–S (3.40 Å) contacts, for the two new faces together.", "The values leave out spin–orbit coupling, which takes the crystal's gap from 2.02 to 1.52 eV, and can move both band edges."]}, "run_times": {"this_property": ["The learned potential PET-OMat, first guess at the structure, which DFT may not use (9 atoms): 11 s on 4 vCPUs (AMD EPYC).", "The learned potential PET-OMat, screening and relaxations of candidate slabs, 3 runs (at most 128 atoms): from 51 s (1 face) to 5.5 min (16 faces) on 16 vCPUs (AMD EPYC), summing to 7.3 min.", "r²SCAN relaxation in a fixed cell, 7 runs (cell with vacuum): from 13 s (18 atoms, 10 k-points, 7 steps) to 64 s (54 atoms, 9 k-points, 12 steps) on 16 vCPUs (AMD EPYC), summing to 3.8 min.", "r²SCAN single point, 10 runs: from 8 s (9 atoms, 60 k-points) to 41 s (27 atoms, 12 k-points, cell with vacuum) on 4 vCPUs (AMD EPYC), summing to 3.5 min.", "r²SCAN single point, 4 runs (cell with vacuum): from 16 s (36 atoms, 9 k-points) to 25 s (54 atoms, 9 k-points) on 16 vCPUs (AMD EPYC), summing to 81 s.", "r²SCAN single point with band energies, 3 runs (cell with vacuum): from 34 s (27 atoms, 18 k-points, bands at 32 k-points) to 49 s (54 atoms, 9 k-points, bands at 20 k-points) on 16 vCPUs (AMD EPYC), summing to 2.1 min.", "r²SCAN single point with band energies, 2 runs (9 atoms, bands at 1 k-point): 8 s (60 k-points) and 8 s (54 k-points) on 4 vCPUs (AMD EPYC).", "HSE06 single point with band energies (9 atoms, 60 k-points, bands at 2 k-points): 14 s on 16 vCPUs (AMD EPYC).", "HSE06 single point, 3 runs (cell with vacuum): from 27 s (18 atoms, 8 k-points) to 66 s (27 atoms, 8 k-points) on 16 vCPUs (AMD EPYC), summing to 2.3 min.", "Together these used 4.8 vCPU-hours.", "These runs were for 4 cuts of its faces together."]}}